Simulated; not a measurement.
{"material": "Fm-3m HfN(100) on Fm-3m YSb(100)", "family": "joints between two conductors", "design": {"substrate": "YSb", "film": "HfN", "fit": 1}, "method": "One abrupt interface between two stoichiometric slabs in vacuum, at 0 K, with the film strained to the substrate. Indices are on the axes of each space group's standard setting. Each crystal was relaxed beforehand in r²SCAN+rVV10 in VASP. The learned potential PET-MAD ranked its faces and endings, and with D3 chose the arrangement, and but for magnetic metals and some other magnets set the film's thinning and inner displacements and each slab's far face, which DFT holds as they are. r²SCAN+rVV10 in our DFT code (PAW, 480 eV, dipole correction) relaxed up to 6 Å on each side of the interface, and the same atoms of each slab alone, for up to three pairs of endings. The values are those of the pair with the highest work of separation less the cost of its two cuts, which is the potential's less what the bare slabs gain in DFT.", "check_against_measurements": {"summary": "The works were compared with published values for 30 pairs. The 6 pairs of solid elements, whose values rest on estimated surface energies, were 0.27 J/m² off (root mean square), but the 24 of a metal on a carbide, nitride or boride, mostly measured as liquid drops and then raised by 28% (the median by which the solid metals' calculated surface energies exceed their liquids' measured surface tensions), were 1.3 J/m² too high on average, and their differences hardly beat predicting none (1.15 against 1.26 J/m²). The work functions of 41 faces, nearly all of elements, were 0.31 eV off, and 0.11 eV too low on average. Works between other compounds, and the distance, are unchecked. About a fifth of the library was added after this comparison: most of its magnets, ordered alloys and semimetals, every crystal of over 24 atoms, and those with Pr, Nd or a noble gas.", "properties": {"work of separation": {"bar": "missed, with an error in a change of 1.18 J/m², against a bar of 0.45 and 1.44 for predicting no change", "least_change_taken_as_resolved": "1.45 J/m²"}, "contact potential": {"bar": "missed, with an error in a change of 0.41 eV, against a bar of 0.30 and 0.82 for predicting no change", "least_change_taken_as_resolved": "0.45 eV"}}}, "warnings": ["Nothing tests how far the two crystals would react in time, or whether this interface could be grown. Other faces, endings or oxygen contents can give very different values."], "caution": "Some of these results are doubtful; see the notes after them.", "substrate": {"formula": "YSb", "space_group": "Fm-3m", "lattice_lengths_A": [6.192, 6.192, 6.192], "face": "(100)", "cells_in_the_ending": 1, "outer_planes_before_relaxing": "YSb, YSb at 3.1 Å", "on_the_relaxed_bare_face": "each element's outermost atom lies at a depth of 0.0 Å for Sb and 0.2 Å for Y", "bare_work_function_eV": 4.08}, "film": {"formula": "HfN", "space_group": "Fm-3m", "lattice_lengths_A": [4.514, 4.514, 4.514], "face": "(100)", "cells_in_the_ending": 1, "outer_planes_before_relaxing": "HfN, HfN at 2.3 Å", "on_the_relaxed_bare_face": "each element's outermost atom lies at a depth of 0.0 Å for N and 0.1 Å for Hf", "note": "The lattice lengths are the unstrained crystal's, and the bare levels the strained film's.", "bare_work_function_eV": 2.96}, "fit": "2 cells of HfN(100) on 1 of YSb(100), with [010] along [011], in 19.2 Å² and 32 atoms; the film is strained by −3.0% and −3.0% in the plane and +1.1% along its normal", "values": {"work_of_separation_J_per_m2": 1.72, "shortest_distance_across_A": 2.66, "contact_potential_eV": -1.12}, "standard_errors": {}, "definitions": {"work_of_separation_J_per_m2": "The energy to part the interface into two relaxed slabs, with the film still strained.", "shortest_distance_across_A": "The shortest distance between an atom of the substrate and one of the film.", "contact_potential_eV": "The film's work function less the substrate's, on the bare faces that join."}, "search": ["the learned potential PET-MAD, with D3's dispersion, relaxed 32 placings, and has a work of separation of 1.38 J/m² for this one", "YSb ends, before relaxing and in one cell of its face, in YSb, YSb at 3.1 Å", "HfN ends, before relaxing and in one cell of its face, in HfN, HfN at 2.3 Å"], "other_endings": [], "bonding": "shortest distance across 2.66 Å (N–Y, the film's atom first); contacts within 1.17 times their covalent radii and 0.7 Å of both atoms' shortest: N–Y 5.2 per nm² at 2.66 Å, Hf–Sb 20.9 per nm² at 3.33–3.34 Å", "structure": {"cell_A": [[4.379, 0.0, 0.0], [0.0, 4.379, 0.0], [0.0, 0.0, 38.4]], "symbols": "Y Sb Y Sb Y Sb Y Sb Hf N Hf N Hf N Hf N Hf N Hf N Hf N Hf N Hf N Hf N Hf N Hf N", "substrate_atoms": 8, "positions_from_the_learned_potential_A": [[2.19, 2.2, 7.66], [4.38, 0.01, 7.42], [0.0, 0.01, 10.57], [2.19, 2.2, 10.65], [2.2, 2.2, 13.69], [0.01, 0.01, 13.67], [0.04, 0.01, 16.71], [2.23, 2.19, 16.87], [2.24, 2.2, 30.75], [2.24, 0.01, 30.98], [2.24, 0.01, 28.57], [2.24, 2.2, 28.58], [2.24, 2.2, 26.29], [2.24, 0.01, 26.29], [2.24, 0.01, 24.0], [2.24, 2.2, 24.08], [2.24, 2.2, 21.81], [2.24, 0.01, 21.65], [2.23, 0.01, 19.33], [2.24, 2.2, 19.71], [0.05, 0.01, 30.75], [0.05, 2.2, 30.98], [0.05, 2.2, 28.57], [0.05, 0.01, 28.58], [0.05, 0.01, 26.29], [0.05, 2.2, 26.29], [0.05, 2.2, 24.0], [0.05, 0.01, 24.02], [0.05, 0.01, 21.7], [0.05, 2.2, 21.65], [0.05, 2.2, 19.33], [0.05, 0.01, 19.31]], "relaxed_positions_A": [[2.19, 2.2, 7.66], [4.38, 0.01, 7.42], [0.0, 0.01, 10.57], [2.19, 2.2, 10.65], [2.2, 2.2, 13.69], [0.01, 0.01, 13.67], [0.03, 0.01, 16.71], [2.22, 2.2, 16.86], [2.23, 2.2, 30.82], [2.23, 0.01, 31.06], [2.23, 0.01, 28.64], [2.23, 2.2, 28.65], [2.23, 2.2, 26.37], [2.23, 0.01, 26.37], [2.23, 0.01, 24.04], [2.23, 2.2, 24.16], [2.22, 2.2, 21.87], [2.22, 0.01, 21.68], [2.22, 0.01, 19.38], [2.22, 2.2, 19.72], [0.04, 0.01, 30.82], [0.04, 2.2, 31.06], [0.04, 2.2, 28.64], [0.04, 0.01, 28.65], [0.04, 0.01, 26.37], [0.04, 2.2, 26.37], [0.04, 2.2, 24.04], [0.04, 0.01, 24.12], [0.03, 0.01, 21.73], [0.03, 2.2, 21.68], [0.03, 2.2, 19.38], [0.03, 0.01, 19.38]], "largest_force_eV_per_A": 0.025}, "notes_on_the_results": {"warnings": ["YSb has few states at its Fermi level, which its faces, strain or doping can therefore move, and it's calculated without spin–orbit coupling."]}, "run_times": ["structure search with the learned potential PET-MAD and D3 (32 atoms): 74 s on 16 vCPUs (AMD EPYC).", "r²SCAN+rVV10 relaxation of a slab in our DFT code, 2 runs (8 to 32 atoms): 23 to 65 s each on 16 vCPUs (AMD EPYC).", "r²SCAN+rVV10 single point of a slab in our DFT code, 2 runs (8 to 32 atoms): 19 to 139 s each on 16 vCPUs (AMD EPYC).", "r²SCAN+rVV10 relaxation of a slab in our DFT code (24 atoms): 234 s on 16 vCPUs (AMD EPYC).", "r²SCAN+rVV10 single point of a slab in our DFT code (24 atoms): 294 s on 16 vCPUs (AMD EPYC)."]}